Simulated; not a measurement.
{"formula": "NiTe4O12", "space_group": "P1", "property": "surface energy and band edges", "of": {"face": "(1 0 0)", "terminations": ["O, with O at 0.61 Å, O at 0.69 Å, O at 0.92 Å and NiTe2 at 1.64 Å beneath it as cut", "O, with O at 0.35 Å and 2 Te at 1.02 Å beneath it as cut"]}, "method": {"name": "r²SCAN+U (U = 2.4 eV on Ni) on a slab", "program": "dft"}, "notes": ["The cut isn't flat, but goes round some atoms.", "The cut breaks 9.7 Te–O (1.86 to 1.97 Å) bonds per nm², for the two new faces together.", "The slab's two sides differ, so its energy and stress are their means, and any pair of numbers is in the order of the terminations.", "With a U, the d or f electrons at a face may have several states, and no other was sought.", "The slab is bare and stoichiometric. A learned potential (PET-OMat) chose its cut.", "The values leave out spin–orbit coupling.", "The remaining notes are on the crystal's structure and ground state.", "In our tests on oxides of divalent Mn or Ni, the gap in r²SCAN with a U was mostly too narrow, by up to 1.8 eV.", "r²SCAN+U can choose the wrong magnetic order, or give one to a crystal that really has none."], "caution": "Some of these results are doubtful; see the notes after them.", "structure": {"cell": {"a": 5.043, "b": 5.523, "c": 7.533, "alpha": 84.01, "beta": 89.8, "gamma": 89.4}, "sites": [["Ni", "1a", -0.0008, 0.0019, 0.0007], ["Te", "1a", 0.0099, 0.3954, 0.6948], ["Te", "1a", 0.0235, 0.4051, 0.2242], ["Te", "1a", 0.4992, 0.8822, 0.6976], ["Te", "1a", 0.5105, 0.8741, 0.2154], ["O", "1a", 0.1258, 0.3436, 0.9294], ["O", "1a", 0.1802, 0.0167, 0.2432], ["O", "1a", 0.2054, 0.6895, 0.6274], ["O", "1a", 0.3004, 0.1798, 0.6201], ["O", "1a", 0.3651, 0.5568, 0.2704], ["O", "1a", 0.3626, 0.8589, 0.942], ["O", "1a", 0.6372, 0.8965, 0.4552], ["O", "1a", 0.686, 0.1556, 0.1241], ["O", "1a", 0.7066, 0.5879, 0.767], ["O", "1a", 0.806, 0.0743, 0.7616], ["O", "1a", 0.8228, 0.7072, 0.1313], ["O", "1a", 0.8693, 0.41, 0.4631]], "relaxed_in": "r²SCAN+U (U = 2.4 eV on Ni)", "starting_structure": "a calculated one from the Alexandria database", "slab": {"atoms": 68, "thickness_A": 20.2, "surface_cell": {"a": 5.52, "b": 7.53, "gamma": 84.0}}}, "values": {"mean_surface_energy_J_per_m2": null, "ionisation_energy_eV": null, "electron_affinity_eV": null}, "ground_state": {"method": "r²SCAN+U", "program": "dft", "energy_above_hull_meV_per_atom": 108, "magnetic_order": "ferromagnetic", "kind_of_order_is_decided_in_this_method": false}, "notes_on_the_results": {"notes": ["As cut, the slab has an electric field inside, from a polar cut or from charge that passes between its sides, and it wasn't relaxed. Another termination of this face needn't have one. Such a field tilts a slab's levels, and makes its energy depend on its thickness. So its figures are unreliable, and none is given as a value.", "The remaining notes are on the crystal's structure and ground state.", "The magnetic order is undecided, since the lowest states are too close to rank with confidence."], "on_the_method": {"known_error": "None applies, since it gives no value."}}, "run_times": {"this_property": ["The learned potential PET-OMat, first guess at the structure, which DFT may not use (17 atoms): 10 s on 4 vCPUs (Intel Xeon).", "The learned potential PET-OMat, screening and relaxations of candidate slabs, 7 runs: from 71 s (at most 96 atoms, 1 face) to 5.3 min (at most 96 atoms, 13 faces) on 16 vCPUs, summing to 17 min.", "r²SCAN+U single point, 39 runs (spin-polarised): from 15 s (17 atoms, 144 k-points) to 57 min (102 atoms, 56 k-points, cell with vacuum) on 16 vCPUs, summing to 7.2 h.", "r²SCAN+U relaxation in a fixed cell, 6 runs (spin-polarised, cell with vacuum): from 2.6 min (51 atoms, 15 k-points, 7 steps) to 22 min (102 atoms, 25 k-points, 5 steps) on 16 vCPUs, summing to 66 min.", "r²SCAN+U single point with band energies, 3 runs (spin-polarised): from 44 s (17 atoms, 96 k-points, bands at 1 k-point) to 20 min (85 atoms, 77 k-points, bands at 29 k-points, cell with vacuum) on 16 vCPUs, summing to 30 min.", "r²SCAN+U single point with band energies (17 atoms, 32 k-points, bands at 1 k-point, spin-polarised): 49 s on 4 vCPUs (Intel Xeon).", "HSE06 single point (17 atoms, 32 k-points, spin-polarised): 51 s on 16 vCPUs (AMD EPYC).", "HSE06 single point, 2 runs (spin-polarised, cell with vacuum): 6.3 min (68 atoms, 9 k-points) and 17 min (51 atoms, 12 k-points) on 16 vCPUs.", "Together these used 153 vCPU-hours.", "These runs were for 10 cuts of its faces together."]}}